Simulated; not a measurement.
{"formula": "AuScSnS3", "space_group": "Pnma", "property": "band gap", "method": {"name": "HSE06, without phonons or spin–orbit coupling, but for the values that name the coupling", "program": "dft", "known_error": "In our tests on 27 semiconductors to which it gave under 1 eV, HSE06 missed the measured gap by 0.2 eV on average."}, "notes": ["HSE06's band edges were sought on its k-mesh, at points where the ground state's bands lie at or near their edges, and where its own levels pointed to a narrower gap. So a place that symmetry doesn't fix is usually taken from those bands, and is only rough.", "The change that spin–orbit coupling makes to the gap is from HSE06 made self-consistent with it.", "Coordinates of k are in the reciprocal axes of the conventional cell."], "values": {"band_gap_eV": 0.59, "gap_type": "indirect", "valence_top_at": "near k = (0.13, 0.01, 0.02)", "conduction_bottom_at": "near k = (0, 0.45, 0)", "least_direct_gap_eV": 1.65, "least_direct_gap_at": "near k = (0, 0.43, 0.02)", "band_gap_with_spin_orbit_eV": 0.56, "least_direct_gap_with_spin_orbit_eV": 1.59}, "structure": {"cell": {"a": 9.774, "b": 3.814, "c": 14.372}, "sites": [["Au", "4c", 0.1848, 0.25, 0.145], ["Sc", "4c", 0.1549, 0.25, 0.4577], ["Sn", "4c", 0.0329, 0.25, 0.7997], ["S", "4c", 0.0055, 0.25, 0.606], ["S", "4c", 0.1716, 0.25, 0.9852], ["S", "4c", 0.2785, 0.25, 0.2929]], "relaxed_in": "r²SCAN", "starting_structure": "a calculated one from the Open Quantum Materials Database"}, "ground_state": {"method": "r²SCAN", "program": "dft", "energy_above_hull_meV_per_atom": 31, "band_gap_eV": 0.34, "band_gap_with_spin_orbit_eV": 0.31, "magnetic_order": "none"}, "run_times": {"this_property": ["HSE06 single point with band energies (24 atoms, 32 k-points, bands at 6 k-points): 1.7 min on 32 vCPUs (Intel Xeon).", "HSE06 single point with band energies (24 atoms, 10 k-points, bands at 3 k-points): 49 s on 16 vCPUs (Intel Xeon).", "HSE06+SOC single point with band energies (24 atoms, 10 k-points, bands at 3 k-points): 4.8 min on 32 vCPUs (Intel Xeon).", "Together these used 3.7 vCPU-hours."]}}